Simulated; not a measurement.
{"formula": "LiZnN", "space_group": "F-43m", "property": "the gap and the moments in a hybrid functional", "method": {"name": "a hybrid functional, starting from the crystal as relaxed in r²SCAN", "program": "dft", "settings": {"hybrid": "r2SCANh"}, "run_in": "r²SCANh", "as_run": ["The DFT code calculated the crystal as relaxed in r²SCAN, with no atom moved, in r²SCANh, which has 10% exact exchange at every range, with the rest of exchange and correlation from r²SCAN."], "in_general": "Bands and any moments are made self-consistent in the hybrid from the ground state's magnetic order, with atoms held and without spin–orbit coupling. The less a crystal screens, the more exact exchange it needs. In our tests against 125 nonmagnetic solids' measured gaps, HSE06 was mostly nearer where PBE0 gave under 5 eV, which averaged 0.5 too wide. PBE0 was nearer above. Beyond 6.5 eV both fell short. The DFT code gives the levels and the moments, and our own scripts find the band edges among them."}, "notes": ["The DFT code calculated the crystal as relaxed in r²SCAN, with no atom moved, in r²SCANh, which has 10% exact exchange at every range, with the rest of exchange and correlation from r²SCAN."], "structure": {"cell": {"a": 4.863}, "sites": [["Li", "4a", 0, 0, 0], ["Zn", "4b", 0.5, 0.5, 0.5], ["N", "4c", 0.25, 0.25, 0.25]], "relaxed_in": "r²SCAN", "starting_structure": "a measured one from the Crystallography Open Database"}, "values": {"band_gap_by_r²SCANh_in_eV": 1.75}, "notes_on_the_results": {"notes": ["Band gap (r²SCANh): 1.75 eV, direct, at Γ. r²SCAN's own gap is 1.05 eV, and direct."]}, "run_times": {"this_calculation": ["r²SCANh single point (3 atoms, 8×8×8 k-mesh): 6 s on 16 vCPUs (Intel Xeon)."]}}